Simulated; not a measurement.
{"formula": "CuNi3Se6", "space_group": "R3", "property": "magnetic ground state among collinear orders", "method": {"name": "r²SCAN", "program": "dft", "known_error": "On metals of V to Ni other than oxides and halides in our tests, it told rightly whether a magnet has a net moment or is an antiferromagnet in 82 of 96, made strong magnets' net moments 14% too large on average, and gave moments to 13 of 22 that have no magnetic order. Its competing phases and elements may have used any of our builds. Put on one zero, their energies agreed within 0.13 meV per atom in nine of ten, but about one magnetic run in fifty ended in another state."}, "notes": ["This is the lowest state found from nine collinear starts."], "values": {"magnetic_order": "none", "kind_of_order_is_decided_in_this_method": true, "net_moment_μB_per_formula_unit": 0.0}, "structure": {"cell": {"a": 6.162, "c": 16.13}, "sites": [["Cu", "3a", 0, 0, 0], ["Ni", "3a", 0, 0, 0.1974], ["Ni", "3a", 0, 0, 0.5077], ["Ni", "3a", 0, 0, 0.7017], ["Se", "9b", 0.0028, 0.6895, 0.1036], ["Se", "9b", 0.0385, 0.3595, 0.2682]], "relaxed_in": "r²SCAN", "starting_structure": "a calculated one from the Alexandria database"}, "ground_state": {"method": "r²SCAN", "program": "dft", "energy_above_hull_meV_per_atom": 92}}